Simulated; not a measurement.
{"material": "amorphous Ag₁₄Te₈₆", "nominal_atomic_percent": {"Ag": 14.0, "Te": 86.0}, "how_its_cells_were_made": "The learned potential PET-MAD-S 1.6 cooled 6 melts of about 100 atoms (starting temperature 800 to 900 K) at 6.5 to 7.1 K/ps, under 1 GPa and with its pressure corrected to DFT's, to 45% of their starting temperature, and then to 300 K in a few ps. VASP, in r²SCAN+rVV10 without spin, then relaxed each glass's atoms and volume at 0 K. The melts were cooled under a load, which was chosen to bring six trial glasses near their measured densities. So fast a quench leaves more disorder than a real glass has, and the composition may really crystallise or unmix.", "cell": "Number 1 of 6. One cell's values scatter about the glass's.", "atoms_in_the_cell": {"Ag": 14, "Te": 86}, "structure": {"method": "A learned potential's quench, last relaxed in r²SCAN+rVV10 by our DFT code.", "cubic_cell_side_angstrom": 14.899, "positions_angstrom": {"Ag": [[9.83, 2.46, 2.67], [6.64, 11.24, 10.93], [10.63, 8.93, 12.41], [0.7, 14.62, 8.7], [10.38, 12.82, 9.41], [0.08, 11.33, 5.11], [7.19, 1.28, 14.4], [7.07, 5.35, 4.5], [10.3, 9.64, 0.71], [1.86, 12.3, 12.37], [13.7, 1.8, 1.84], [12.52, 11.87, 11.13], [0.33, 6.89, 14.28], [1.73, 5.02, 6.61]], "Te": [[5.3, 3.8, 7.66], [7.09, 1.5, 9.99], [4.59, 5.7, 5.76], [11.11, 11.05, 7.41], [11.2, 7.82, 9.91], [8.32, 2.68, 4.99], [3.97, 13.78, 8.7], [14.74, 0.81, 6.01], [0.94, 8.75, 5.97], [2.14, 5.5, 12.5], [7.14, 12.63, 2.76], [13.33, 4.19, 10.22], [3.36, 8.73, 4.56], [11.92, 1.5, 4.32], [9.6, 12.74, 13.95], [9.48, 2.98, 9.87], [9.35, 11.23, 11.5], [4.73, 10.19, 6.52], [11.17, 0.25, 10.55], [3.99, 14.75, 11.39], [1.99, 1.94, 9.68], [5.84, 2.93, 12.14], [11.16, 10.53, 3.22], [9.55, 7.22, 14.26], [0.44, 12.0, 7.95], [7.55, 10.86, 0.46], [8.16, 9.27, 8.62], [4.87, 1.49, 3.28], [11.54, 3.94, 13.65], [4.73, 9.25, 11.06], [8.48, 8.26, 5.89], [10.7, 2.0, 6.88], [14.31, 7.63, 3.67], [6.42, 12.47, 8.42], [4.01, 5.0, 10.19], [8.42, 7.27, 2.93], [11.34, 1.64, 0.41], [0.97, 1.77, 3.53], [4.23, 13.06, 5.44], [8.34, 14.75, 12.34], [1.96, 7.42, 1.72], [2.9, 11.63, 1.54], [12.92, 12.95, 6.23], [13.64, 13.39, 1.79], [12.48, 10.66, 13.69], [8.98, 14.51, 1.7], [7.95, 3.53, 0.85], [14.02, 10.65, 2.47], [12.99, 1.32, 8.59], [10.61, 5.39, 2.98], [8.62, 11.33, 4.74], [8.93, 5.65, 6.71], [12.44, 6.77, 1.42], [14.12, 5.72, 8.04], [1.96, 13.15, 3.93], [7.88, 4.8, 12.7], [0.48, 2.63, 12.94], [13.12, 9.93, 9.16], [5.17, 7.58, 0.27], [12.91, 6.57, 11.77], [2.68, 1.5, 14.57], [12.07, 8.01, 5.41], [13.88, 0.27, 13.43], [11.29, 13.45, 3.69], [5.08, 0.07, 0.92], [13.95, 4.49, 0.14], [0.2, 4.41, 4.34], [8.46, 14.33, 7.74], [0.13, 9.58, 13.67], [11.93, 5.33, 6.26], [2.9, 2.38, 7.12], [2.55, 6.83, 8.63], [8.29, 5.57, 10.02], [6.84, 0.31, 5.37], [3.75, 4.26, 14.42], [0.59, 8.73, 10.99], [6.02, 9.19, 2.41], [14.7, 13.65, 11.24], [5.69, 13.03, 12.92], [3.82, 10.88, 13.64], [7.2, 8.41, 13.39], [5.54, 8.07, 8.45], [1.96, 4.66, 2.06], [5.76, 4.05, 2.35], [1.28, 13.42, 0.02], [2.38, 10.8, 10.0]]}}, "density": {"method": "The volume that VASP's r²SCAN+rVV10 gave after the learned potential's quench.", "known_error": "It was about 4% under the measured density in 32 chalcogenide glasses and films.", "g_per_cm3": 6.27}, "thermal_conductivity": {"method": "Calculated by the harmonic theory of Allen and Feldman, in r²SCAN+rVV10 without spin, by our plane-wave PAW DFT code. That relaxed the cell's atoms again at its volume, to 0.003 eV/Å, and found its force constants by perturbation theory, at 420 eV and Γ. They were interpolated to 4×4×4 wavevectors. The long-ranged forces of the Born charges are left out in this cell, where the filled and empty levels at that k-point, which may be a defect's, lie within 0.5 eV, and the levels there are smeared by 0.05 eV. A mode's diffusivity sums its couplings to the others by the heat flux, and we gave that sum's delta function a Gaussian's standard deviation of 0.26 meV, which is four spacings of the lower half of the modes. The modes have Bose–Einstein statistics, and the structure is frozen at every temperature. Anharmonicity, the long free paths of sound waves, any electrons' heat and a film's interfaces are left out.", "known_error": "It usually reads low, and it failed its check on changes. For about 35 chalcogenide glasses and films at room temperature, it gave a median of about 0.75 of the measured value, and 0.6 to 1.15 for eight in ten. Most bulk selenides read about 0.7, as did Ge₂Sb₂Te₅, the best-measured film, while one laboratory's films and two Te-rich glasses mostly read high. It followed the changes among bulk Ge–Ga–Se glasses, but among like tellurides it did worse than assuming none. Other temperatures are unchecked, and many such glasses soften or crystallise below 600 K.", "cautions": ["Some of these results are doubtful; see the notes after them."], "at_300_k_w_per_m_k": 0.164, "along_x_y_and_z_at_300_k_w_per_m_k": [0.155, 0.16, 0.176], "by_temperature_w_per_m_k": {"100 K": 0.154, "150 K": 0.16, "200 K": 0.162, "250 K": 0.163, "300 K": 0.164, "400 K": 0.164, "500 K": 0.165, "600 K": 0.165}, "notes_on_the_results": {"cautions": ["In this cell, some interpolated modes away from Γ are imaginary, and are left out."]}}, "run_times": ["r²SCAN+rVV10 relaxation, perturbation theory and Allen–Feldman sums in our DFT code (100 atoms): 4,977 s on 16 vCPUs (AMD EPYC)."]}